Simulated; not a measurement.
{"formula": "ScAgZn14", "space_group": "Amm2", "property": "plasma frequency and Fermi velocity", "method": {"name": "r²SCAN", "program": "The DFT code and BoltzTraP2 26.3.1", "known_error": "In our tests on 28 metals, its plasma frequencies missed the measured ones by 13% in the median and were mostly too high, most of all in the magnets Fe and FeSn, at 1.7 and 2.6 times the measured."}, "notes": ["BoltzTraP2 interpolated the bands from 978 irreducible k-points. The sums over the Fermi surface are at 300 K, without spin–orbit coupling. The plasma frequency is Drude's, unscreened. All electrons are taken to have one mean free path λ, which isn't calculated. Correlations that make electrons heavier are left out."], "values": {"plasma_frequency_eV": 5.29, "rms_fermi_velocity_1e5_m_per_s": 7.24, "resistivity_times_mean_free_path_1e-16_ohm_m2": 14.0, "lowest_plasma_frequency_eV": 4.85, "highest_plasma_frequency_eV": 5.6, "resistivity_times_mean_free_path_along_best_axis_1e-16_ohm_m2": 13.3, "resistivity_times_mean_free_path_along_worst_axis_1e-16_ohm_m2": 14.7}, "structure": {"cell": {"a": 8.471, "b": 6.196, "c": 9.255}, "sites": [["Sc", "2a", 0, 0, 0], ["Ag", "2a", 0, 0, 0.4447], ["Zn", "2b", 0.5, 0, 0.4222], ["Zn", "2b", 0.5, 0, 0.976], ["Zn", "4c", 0.2439, 0, 0.2531], ["Zn", "4c", 0.2573, 0, 0.8039], ["Zn", "4d", 0, 0.2043, 0.7209], ["Zn", "4e", 0.5, 0.2186, 0.7029], ["Zn", "8f", 0.2595, 0.2184, 0.5318]], "relaxed_in": "r²SCAN", "starting_structure": "a calculated one from the Alexandria database"}, "ground_state": {"method": "r²SCAN", "program": "dft", "energy_above_hull_meV_per_atom": 101, "magnetic_order": "none"}, "notes_on_the_results": {"notes": ["The plasma frequency is 5.60 eV along c, 5.39 along b and 4.85 along a, with a root mean square of 5.29. On their own k-mesh, these sums have 0.31 states per eV and atom at the Fermi level.", "The resistivity times λ is 13.3 × 10⁻¹⁶ Ω m² along c, 14.1 along b and 14.7 along a, with a harmonic mean of 14.0."]}, "run_times": {"this_property": ["r²SCAN single point with band energies, 7 runs (16 atoms, 245 k-points): from 18 s (bands at 64 k-points) to 91 s (bands at 978 k-points) on 16 vCPUs (AMD EPYC), summing to 6.0 min.", "BoltzTraP2, band interpolation and Boltzmann transport, 4 runs (16 atoms, 8 bands): from 8 s (64 irreducible k-points) to 16 s (978 irreducible k-points) on 4 vCPUs (AMD EPYC), summing to 44 s.", "Together these used 99 vCPU-minutes."]}}